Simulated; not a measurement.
{"formula": "Li3BN2", "space_group": "P4_2/mnm", "property": "Seebeck coefficient against doping and temperature", "of": {"carriers": "electrons"}, "method": {"name": "Boltzmann equation at a constant relaxation time, on HSE06's bands with spin–orbit coupling, as our own script fitted them to its levels and r²SCAN's", "program": "The DFT code and BoltzTraP2 26.3.1", "known_error": "In our only tests with gaps over 1 eV in r²SCAN, on three oxides and TiCoSb, whose gaps reach 2.2 eV, it fell short of all 14 measured coefficients, typically by a third."}, "notes": ["BoltzTraP2 interpolated the bands from 207 k-points that symmetry leaves distinct, and misses further points near the edges by about 1 meV.", "Each mass is that of one parabolic band with as many electrons and the same conductivity or Seebeck coefficient.", "The values without an axis are for grains of all orientations side by side.", "While one sign of carrier conducts, the coefficient depends on how the relaxation time changes with energy, and not on its length. The second set of values has scattering in proportion to the density of states, which in doped crystals missed measurements by more, nearly always falling short, and sometimes had the wrong sign.", "Doping only moves the Fermi level in the static crystal's bands, which is crude at 10²¹ per cm³. Phonon drag and polarons are left out, and whether the crystal can be so doped or so heated isn't calculated.", "The remaining notes are on the crystal's structure and ground state.", "The gap in r²SCAN is typically 20 to 30% too narrow, by our tests."], "caution": "Some of these results are doubtful; see the notes after them.", "values": {"net_doping_per_cm3": [1e+18, 1e+19, 1e+20, 1e+21], "seebeck_coefficient_microvolt_per_K": {"300 K": [-549, -352, -166, -44], "600 K": [-637, -439, -246, -87], "900 K": [-690, -492, -296, -124]}, "seebeck_coefficient_with_scattering_by_density_of_states_microvolt_per_K": {"300 K": [-498, -303, -131, -30], "600 K": [-598, -401, -212, -58], "900 K": [-650, -452, -258, -86]}, "seebeck_coefficient_by_axis_microvolt_per_K": {"a": {"300 K": [-542, -345, -160, -49], "600 K": [-636, -439, -247, -95], "900 K": [-696, -498, -303, -134]}, "c": {"300 K": [-558, -361, -175, -37], "600 K": [-638, -440, -244, -75], "900 K": [-682, -484, -287, -109]}}, "conductivity_over_relaxation_time_1e18_per_ohm_m_s": {"300 K": [0.04, 0.4, 3.8, 34], "600 K": [0.037, 0.37, 3.6, 34], "900 K": [0.035, 0.35, 3.5, 34]}, "conductivity_over_relaxation_time_by_axis_1e18_per_ohm_m_s": {"a": {"300 K": [0.036, 0.35, 3.3, 30], "600 K": [0.031, 0.31, 3.0, 30], "900 K": [0.031, 0.31, 3.0, 31]}, "c": {"300 K": [0.05, 0.5, 4.9, 43], "600 K": [0.047, 0.47, 4.7, 42], "900 K": [0.045, 0.45, 4.5, 41]}}, "fermi_level_above_the_conduction_band_bottom_eV": {"300 K": [-0.1, -0.04, 0.03, 0.23], "600 K": [-0.26, -0.14, -0.01, 0.22], "900 K": [-0.44, -0.26, -0.07, 0.2]}, "conductivity_mass_in_electron_masses": {"300 K": [0.7, 0.7, 0.74, 0.82], "600 K": [0.77, 0.77, 0.78, 0.82], "900 K": [0.8, 0.8, 0.8, 0.82]}, "seebeck_mass_in_electron_masses": {"300 K": [1.5, 1.5, 1.5, 1.5], "600 K": [1.5, 1.5, 1.5, 1.5], "900 K": [1.5, 1.5, 1.5, 1.6]}, "highest_power_factor_over_relaxation_time_1e10_W_per_m_K2_s": {"300 K": 11, "600 K": 28, "900 K": 53}, "doping_at_that_power_factor_per_cm3": {"300 K": 1e+20, "600 K": 4e+20, "900 K": 1e+21}, "seebeck_coefficient_at_that_power_factor_microvolt_per_K": {"300 K": -148, "600 K": -136, "900 K": -124}, "gap_of_these_bands_eV": 4.67}, "structure": {"cell": {"a": 4.631, "c": 5.183}, "sites": [["Li", "2a", 0, 0, 0], ["Li", "4d", 0, 0.5, 0.25], ["B", "2b", 0, 0, 0.5], ["N", "4f", 0.2956, 0.2956, 0]], "relaxed_in": "r²SCAN", "starting_structure": "a measured one from the Crystallography Open Database"}, "ground_state": {"method": "r²SCAN", "program": "dft", "energy_above_hull_meV_per_atom": 0, "magnetic_order": "none"}, "notes_on_the_results": {"notes": ["The bands are r²SCAN's, corrected by a fit to HSE06's own levels at 60 k-points. Near the edges the fit misses a point that is left out of it by about 2 meV, on average.", "The bands have a gap of 4.67 eV, against a gap of 4.02 eV in r²SCAN with spin–orbit coupling.", "Within 0.3 eV of their bottom, the conduction bands have minima at a point near k = (0.11, 0.11, 0) (4 valleys). Here k is in the reciprocal axes of the conventional cell. Valleys with a barrier of under 15 meV between them count as one.", "The highest power factor is sought among the dopings of 10¹⁷ to 10²¹ per cm³ that give the coefficient the carriers' own sign, and leave the Fermi level within 0.5 eV of the gap. At 900 K it is still rising at one of those limits."]}, "run_times": {"this_property": ["r²SCAN+SOC single point with band energies, 5 runs (12 atoms, 5×5×5 k-mesh): from 5 s (bands at 15 k-points) to 10 s (bands at 123 k-points) on 16 vCPUs (Intel Xeon), summing to 37 s.", "Gaussian-process model of a hybrid's correction to the bands, 3 runs: 1 to 2 s each on 4 vCPUs (AMD EPYC), summing to 4 s.", "HSE06+SOC single point with band energies, 2 runs (12 atoms, 54 k-points, light settings): 54 s (bands at 20 k-points) and 64 s (bands at 28 k-points) on 16 vCPUs (Intel Xeon).", "BoltzTraP2, band interpolation and Boltzmann transport (12 atoms, 7 bands, 207 irreducible k-points): 5 s on 4 vCPUs (AMD EPYC).", "BoltzTraP2, band interpolation and search for valleys (12 atoms, 7 bands, 207 irreducible k-points): 3 s on 4 vCPUs (AMD EPYC).", "Together these used 42 vCPU-minutes."]}}